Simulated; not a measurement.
{"formula": "SrUO4", "space_group": "Pbcm", "property": "lattice thermal conductivity", "of": {"temperature_K": 300}, "method": {"name": "the phonons' Boltzmann equation with three-phonon, four-phonon and isotope scattering, and wave-like tunnelling between branches, on forces from r²SCAN", "program": "The DFT code, phono3py 4.13 and FourPhonon 1.3, with our own scripts for the force constants", "known_error": "In our test of r²SCAN near 300 K on 7 crystals with such strongly damped phonons, it was typically a factor of 1.4 from the measured value, and mostly too low."}, "notes": ["The crystal is taken as perfectly ordered, and any mixing of its elements on one kind of site, as in a solid solution, would usually lower the conductivity, and greatly if their masses differ widely.", "The conductivity is a mean over directions, for the perfect lattice as it is at 0 K, whether or not that survives to this temperature.", "The force constants were fitted to the forces in 58 randomly displaced supercells, with Born charges found by perturbation theory with r²SCAN.", "The strongest bonds set the cubic forces' share, which says little of a loosely held atom.", "The carriers' medians are weighted by the heat that each mode carries, and that of the free path needn't be the product of the other two. These medians follow whichever modes still carry the heat, so more scattering can raise them.", "Branches are counted from the lowest at each wavevector.", "The phonons' mesh has 225 wavevectors, and a listed mode's share of the heat is that of all its equivalent wavevectors together. The modes nearest Γ also stand for the longer waves that the mesh misses, so their shares, and those of the lowest frequencies, depend on the mesh. The four-phonon rates are sampled at random, so the lifetime and share of a mode that is scattered mostly that way can be far off.", "Tunnelling between branches is in the conductivity, and is left out of the shares of the heat and of the medians.", "An element's sites are numbered in the order in which the structure lists them.", "Wavevectors q are in the reciprocal axes of the conventional cell.", "The vibrations are calculated without spin–orbit coupling, which can shift them with such heavy atoms.", "The remaining notes are on the crystal's structure and ground state.", "A real form can lie above another if it is made at high pressure or temperature. DFT can also misrank two forms, as r²SCAN puts rutile above anatase, and hcp Co above bcc.", "Where empty 5f levels set the gap, that in r²SCAN can be far narrower than a hybrid functional's, and we haven't tested it against measurement.", "With spin–orbit coupling a gap in r²SCAN is usually too narrow, so it needn't be nearer the real one than the gap without."], "caution": "Some of these results are doubtful; see the notes after them.", "structure": {"cell": {"a": 5.515, "b": 7.978, "c": 8.148}, "sites": [["Sr", "4d", 0.4773, 0.1989, 0.25], ["U", "4a", 0, 0, 0], ["O", "4c", 0.1717, 0.25, 0], ["O", "4d", 0.1373, 0.5335, 0.25], ["O", "8e", 0.3009, 0.5808, 0.5798]], "relaxed_in": "r²SCAN", "starting_structure": "a calculated one from the Materials Project"}, "values": {"conductivity_W_per_m_K": 2.1, "conductivity_by_axis_W_per_m_K": {"a": 1.6, "b": 2.3, "c": 2.5}, "isotopically_pure_conductivity_W_per_m_K": 2.1, "conductivity_in_100_nm_grains_W_per_m_K": 1.9, "conductivity_by_axis_within_one_100_nm_grain_W_per_m_K": {"a": 1.4, "b": 2.0, "c": 2.3}, "frequency_below_which_heat_is_carried_in_100_nm_grains_cm-1": {"50%": 76, "90%": 492}, "percent_of_heat_by_the_lowest_three_branches_in_100_nm_grains": 43, "lattice_thermal_diffusivity_mm2_per_s": 0.92, "isochoric_heat_capacity_MJ_per_m3_K": 2.29, "heat_carriers": {"median_free_path_nm": 4.7, "median_speed_km_per_s": 2.3, "median_lifetime_ps": 2.5, "percent_of_heat_capacity_that_carries_half_the_heat": 2.9}, "frequency_below_which_heat_is_carried_cm-1": {"50%": 64, "90%": 441}, "percent_of_heat_by_frequency_cm-1": {"0 to 100": 64, "100 to 200": 12, "200 to 300": 7, "300 to 400": 4, "400 to 500": 5, "500 to 600": 4, "over 600": 4}, "percent_of_heat_by_branch": {"1": 12, "2": 21, "3": 16, "4": 5, "5": 2, "6": 1, "7 to 72": 44}, "modes_that_carry_the_most_heat": [{"branch": 3, "at": "q = (0, 1/5, 0)", "equivalent_wavevectors": 2, "frequency_cm-1": 43, "speed_km_per_s": 5.0, "lifetime_ps": 13, "percent_of_heat": 4.1}, {"branch": 2, "at": "q = (0, 1/5, 1/5)", "equivalent_wavevectors": 4, "frequency_cm-1": 37, "speed_km_per_s": 2.9, "lifetime_ps": 16, "percent_of_heat": 2.8}, {"branch": 2, "at": "q = (1/9, 1/5, 0)", "equivalent_wavevectors": 4, "frequency_cm-1": 27, "speed_km_per_s": 3.0, "lifetime_ps": 15, "percent_of_heat": 2.7}, {"branch": 3, "at": "q = (1/9, 0, 0)", "equivalent_wavevectors": 2, "frequency_cm-1": 30, "speed_km_per_s": 4.4, "lifetime_ps": 13, "percent_of_heat": 2.3}, {"branch": 2, "at": "q = (1/9, 1/5, 1/5)", "equivalent_wavevectors": 8, "frequency_cm-1": 38, "speed_km_per_s": 2.9, "lifetime_ps": 6.5, "percent_of_heat": 2.0}, {"branch": 3, "at": "q = (0, 0, 1/5)", "equivalent_wavevectors": 2, "frequency_cm-1": 44, "speed_km_per_s": 4.8, "lifetime_ps": 5.9, "percent_of_heat": 1.8}, {"branch": 1, "at": "q = (1/9, 1/5, 1/5)", "equivalent_wavevectors": 8, "frequency_cm-1": 28, "speed_km_per_s": 2.5, "lifetime_ps": 6.9, "percent_of_heat": 1.6}, {"branch": 2, "at": "q = (1/9, 0, 1/5)", "equivalent_wavevectors": 4, "frequency_cm-1": 25, "speed_km_per_s": 2.5, "lifetime_ps": 13, "percent_of_heat": 1.6}], "heat_capacity_weighted_anharmonic_linewidth_percent_of_frequency": 4.1, "cubic_forces_at_classical_thermal_displacements_percent_of_harmonic": 15, "four_phonon_percent_of_heat_carrying_phonons_scattering": 16, "tunnelling_percent_of_conductivity": 22}, "ground_state": {"method": "r²SCAN", "program": "dft", "energy_above_hull_meV_per_atom": 19, "magnetic_order": "none"}, "notes_on_the_results": {"notes": ["The conductivity would be 16% higher without four-phonon scattering, and 1% lower in the relaxation-time approximation.", "Our own correction for the longest sound waves, which phono3py's mesh samples poorly, gives 9% of the conductivity.", "The grains' walls are taken to scatter every phonon. The conductivity in grains includes 0.46 W/(m K) of tunnelling, which was calculated again with the walls' scattering added to the modes' widths. The values by axis within one grain include tunnelling.", "Tunnelling isn't calculated again for the mean values without four-phonon scattering and with one isotope of each element, but is held at 0.45 W/(m K).", "By the fitted force constants, the lowest optical mode at Γ is 45 cm⁻¹, with 79% of its kinetic energy on O (47% on O2 and 27% on O1) and 21% on Sr; and the lowest mode of the waves that double the cell, at q = (1/2, 0, 0), is 29 cm⁻¹, with 61% of its kinetic energy on U, 26% on O (19% on O3) and 13% on Sr. Under 40 cm⁻¹ the fit can be off by tens of cm⁻¹, and can hide a weak instability. A mode can be low because its atoms are heavy, so these shares needn't show which atom is held most loosely.", "At 300 K its phonons are strongly damped. Heat then also shifts their frequencies, which is left out, and can change the value by a third or more.", "A separate calculation of its harmonic spectrum, by frozen waves, found no imaginary mode at its own wavevectors.", "The remaining notes are on the crystal's structure and ground state.", "The crystal lies 19 meV per atom above another structure of this formula, one from the Materials Project in space group R-3m."]}, "run_times": {"this_property": ["Drawing of randomly displaced supercells: 2 s on 4 vCPUs (Intel Xeon).", "r²SCAN single point, 62 runs: from 10 s (120 atoms, 2 k-points) to 1.9 min (120 atoms, 2×2×2 k-mesh) on 16 vCPUs, summing to 29 min.", "r²SCAN DFPT permittivity and Born charges with their ground state (24 atoms, 48 k-points, 192-point k-mesh for the field's response in a reduced basis): 4.4 min on 16 vCPUs (AMD EPYC).", "phono3py and FourPhonon, phonon Boltzmann transport with three-phonon scattering and randomly sampled four-phonon processes, after a fit of force constants to given forces (24 atoms, 225 three-phonon q-points): 4.1 min on 16 vCPUs (AMD EPYC).", "Together these used 10 vCPU-hours."]}}